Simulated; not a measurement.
{"formula": "Ba4As3", "space_group": "I-43d", "property": "magnetic moments under pressure", "method": {"name": "r²SCAN+rVV10, from cells of slightly less and more volume with the shape and atoms relaxed, at 0 K", "program": "dft", "known_error": "In our tests of r²SCAN on three strongly magnetic metals, the net moment's fall with pressure was within 12% of the measured one in two of them, but three times too small in YFe₂, and in 29 crystals whose d ln m/d ln V was 1 or more, another meta-GGA found no magnetic order in half, and typically differed by a factor of two in the rest."}, "caution": "The crystal's structure or ground state is in some doubt; see the notes after the results.", "values": {"log_moment_slope_with_log_volume": null, "hydrostatic_bulk_modulus_GPa": 34.7}, "structure": {"cell": {"a": 9.913}, "sites": [["Ba", "16c", 0.0712, 0.0712, 0.0712], ["As", "12a", 0.375, 0, 0.25]], "relaxed_in": "r²SCAN+rVV10", "starting_structure": "a calculated one from the Materials Project"}, "ground_state": {"method": "r²SCAN+rVV10", "program": "dft", "energy_above_hull_meV_per_atom": 42, "magnetic_order": "ferromagnetic", "kind_of_order_is_decided_in_this_method": false}, "notes_on_the_results": {"notes": ["With 2% less and more volume (steps of 0.02 in ln V), and the shape and atoms relaxed, in the same magnetic order, the pressure changes by +0.73 and −0.66 GPa, which is a bulk modulus of 34.7 GPa.", "The moments are too weak for a slope, at 0.050 μB per atom. From the squeezed cell to the stretched one, the integral of the spin density's size is 0.045, 0.050 and 0.053 μB per atom.", "The remaining notes are on the crystal's structure and ground state.", "DFT often gives a metal weak moments that the real one lacks, so this one's may not be real."]}, "run_times": {"this_property": ["r²SCAN+rVV10 relaxation in a fixed cell, 3 runs (14 atoms, 6×6×6 k-mesh, spin-polarised): from 20 s to 31 s (both of those: 2 steps) on 16 vCPUs (AMD EPYC), summing to 79 s."]}}